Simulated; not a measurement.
{"formula": "AgSnO(AsO4)", "space_group": "C2/c", "property": "point defect", "of": {"defect": "Mn on Sn's site"}, "method": {"name": "r²SCAN supercell at one k-point, searched from several starting structures in PBEsol, corrected for its size, and set against HSE06's band edges", "program": "VASP 6.6.1, with our DFT code for the band edges and the permittivity, and pydefect 0.10.1 for the correction", "known_error": "Twenty-nine levels of Ti to Cu, nearly all in tetrahedral semiconductors, were 0.2 eV from measured ones on average, but both in gaps of over 3.5 eV were 0.8 too high; formation energies were 0.5 eV off for Schottky and Frenkel pairs, nearly all in halides, and a like calculation of neutral oxygen vacancies was 0.8 eV off."}, "notes": ["Charges from +3 to −1 were calculated, in a supercell of 80 atoms whose images lie 10.4 Å apart. There, at one mean-value k-point, away from Γ, VASP relaxed 29 defect structures with PBEsol, and then, with r²SCAN, the best at each charge that the defect held. A relaxation stops, often at its first step in the second functional, once it is predicted to gain under 4 meV more in the first or 8 meV in the second, and that gain is counted. One that runs out of steps may have up to 50 meV left. The size correction (after Kumagai and Oba) uses a static permittivity of 9.2 to 11.6 by axis.", "Only the nearest neighbours are listed, so longer bonds may be left out.", "The remaining notes are on the crystal's structure and ground state.", "r²SCAN puts Cu's and Ag's filled d levels too high, so such a compound's gap is typically 0.8 to 1.5 eV too narrow, and can close."], "caution": "Some of these results are doubtful; see the notes after them.", "structure": {"cell": {"a": 6.998, "b": 9.05, "c": 7.32, "beta": 114.95}, "sites": [["Ag", "4e", 0, 0.3321, 0.25], ["Sn", "4a", 0, 0, 0], ["As", "4e", 0, 0.6819, 0.25], ["O", "4e", 0, 0.0788, 0.25], ["O", "8f", 0.1032, 0.2114, 0.6235], ["O", "8f", 0.1838, 0.4315, 0.9159]], "relaxed_in": "r²SCAN", "starting_structure": "a calculated one from the Alexandria database"}, "values": {"host_band_gap_eV": 2.3, "stable_charges": [0, -1], "further_charges_may_be_stable": true, "transition_levels": [{"charges": "0/-1", "above_valence_band_eV": 1.38, "below_conduction_band_eV": 0.91}], "formation_energy_with_fermi_level_at_valence_band_top_eV": {"+1": 1.53, "0": 0.63, "-1": 2.01}, "formation_energy_with_fermi_level_in_mid_gap_eV": 0.63, "growth_for_these_energies": {"chemical_potentials_from_elements_at_0_K_eV": {"Mn": -3.94, "Sn": -3.51}, "in_equilibrium_with": ["elemental Ag", "solid SnO₂ from the Materials Project", "solid SnAs₂O₇ (structure by analogy)", "solid Ag₃AsO₄ (structure by analogy)", "solid MnSnO₄ from our own calculations"]}, "unpaired_electrons": {"0": 3, "-1": 4}, "capture_of_a_carrier": {"charge_before": -1, "captures": "hole", "zero_phonon_line_eV": 1.38, "relaxation_energy_eV": null, "mean_phonon_energy_meV": null, "huang_rhys_factor": null, "classical_barrier_to_nonradiative_capture_eV": null, "emission_peak_if_radiative_eV": null, "emission_width_at_300_K_eV": null}}, "ground_state": {"method": "r²SCAN", "program": "our DFT code", "energy_above_hull_meV_per_atom": 2, "magnetic_order": "none"}, "notes_on_the_results": {"notes": ["Aligned by the mean electrostatic potential, HSE06's valence-band top lies 0.92 eV below r²SCAN's, and its conduction-band bottom 0.35 eV above r²SCAN's, whose gap is 1.02 eV with the supercell's settings. These values leave out spin–orbit coupling, which narrows the ground state's gap by 0.05 eV. Unless it is said below, a deep level stays put while those edges move, so its depth changes by that edge's shift.", "At a charge of 0, with three unpaired electrons and 89% of the atoms' spin on one Mn, it has 6 O at 1.84 to 1.99 Å, where Sn had 6 O at 1.96 to 2.12 Å. At a charge of −1, with four unpaired electrons and 96% of the atoms' spin on one Mn, it has 6 O at 1.86 to 2.13 Å, where Sn had 6 O at 1.96 to 2.12 Å.", "By these energies the crystal can't form from O₂ at 1000 K and 1 bar (−1.10 eV for O), so, of the growths that its competing phases allow, the one that needs the least of that gas is taken, whether or not it is the best. These energies put the crystal 2 meV per atom above its competing phases of other formulas, which is within the functional's error, so it is taken as level with them, which narrows the chemical potentials' range or fixes them.", "At a charge of −1 the defect can capture a hole from the valence-band top, which frees 1.38 eV. The energy that the atoms then give to phonons is uncertain, since before they move the captured carrier may lie partly in a band, so it isn't given, and nor is what follows from it. Any error in HSE06's gap passes into these energies. Transitions within Mn's own d or f shells weren't calculated. The hole is taken from its band's edge, though by this method it first traps itself in this crystal, by 0.68 eV, which would lower the zero-phonon line by as much.", "At a charge of +3 at least one starting structure didn't settle, or rearranged the whole cell, and is left out. Where Mn has a partly filled d or f shell, its levels are less sure, since r²SCAN misplaces such a shell. At a charge of +1 a state with two unpaired electrons lay lowest in PBEsol, but had some of its charge in a band. So the one that was kept, with no unpaired electrons, may be an excited state, and that charge more stable than it seems.", "Elemental Mn is taken as antiferromagnetic, body-centred cubic δ-Mn. That came out below α-Mn, the real form at room temperature, in the collinear magnetic orders that we calculated. With the Fermi level less than 0.28 eV below the conduction-band bottom its energy is below zero, so it would form until it had pushed the Fermi level back."]}, "run_times": {"this_property": ["Our DFT code, r²SCAN single point (16 atoms, 45 k-points): 6 s on 4 vCPUs (AMD EPYC).", "Our DFT code, HSE06 single point with band energies (16 atoms, 84 k-points, bands at 2 k-points): 1.9 min on 16 vCPUs (AMD EPYC).", "Our DFT code, r²SCAN single point with band energies (16 atoms, 100 k-points, bands at 4 k-points): 13 s on 4 vCPUs (AMD EPYC).", "Our DFT code, r²SCAN DFPT Γ-point phonons, permittivity and Born charges with their ground state (16 atoms, 120 k-points, further k-points of its own for the field's response): 1.8 min on 16 vCPUs (AMD EPYC).", "pydefect, finite-size charge corrections, 29 runs: 2 to 3 s each on 4 vCPUs, summing to 71 s.", "Its runs, timed or not, include those on the perfect crystal, and any on an element, but not those behind its hull of competing phases."]}}